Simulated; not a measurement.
{"series": "CH2N* → HCN* + H* on θ-CuAl₂(001)", "what_changes": "the layer that covers the face", "about": "These values are gathered from the members' own records, and the series may have further members that aren't given here. A pair of members is compared in the methods that have both. The methods disagree on it if two put it in opposite orders, each by more than any stated margin, and it's otherwise too close to tell if one is within that margin. Signs are counted likewise. A percentage is null where the mean size is within the margin. Agreement between methods doesn't show that they're right.", "quantities": [{"quantity": "the top above the reactants, in eV", "methods_and_checks": ["Plane-wave PAW DFT. rev-vdW-DF2 made the structures and vibrations, from starts that learned potentials proposed, and r²SCAN+rVV10, optB88-vdW and RPBE are single points on those structures. optB88-vdW is close kin to rev-vdW-DF2, so their agreement shows little. RPBE has no dispersion, so it binds large fragments too weakly, to the slab and to each other. A star marks what is adsorbed. Energies are electronic, with no zero-point energy unless they say so. PET-MAD ran with D3 dispersion. A covered cell keeps its whole layer, and no barrier to getting through that is counted. Against 15 barriers of small molecules on Ru, Rh, Ir and NiAl, derived from measurements (three are those of functionals that match molecular beams, one of them RPBE), the mean absolute error was 0.41 eV (46% of the mean size) in rev-vdW-DF2, 0.50 (55%) in r²SCAN+rVV10, 0.35 (39%) in optB88-vdW and 0.16 (18%) in RPBE. On average rev-vdW-DF2 put the 7 from the gas 0.56 eV (77%) too low, the 5 splittings on the surface 0.29 eV (31%) too low and the 3 recombinations 0.28 eV (22%) too high. In rev-vdW-DF2, 29 differences between them of over 0.2 eV (0.87 on average) were 58% off, and 86% had the right sign. So rev-vdW-DF2 missed our pass mark (0.2 eV and 25%, with differences under 50% off and 85% right in sign). RPBE met it. Trends between faces are barely tested. No measured case had a halogen, a precursor or a large ligand, or was on Mo or a silicide. That check is of clean faces. Among spectators only two values were checked, water's binding among O on Ru and CO's barrier to burning among O on Rh (with 0.44 of a layer, against the measured 0.5), and the mean absolute error was 0.18 eV (20% of the mean size) in rev-vdW-DF2, 0.33 (37%) in r²SCAN+rVV10, 0.18 (21%) in optB88-vdW and 0.27 (30%) in RPBE. These are too few for a pass."], "members": [{"member": "none", "rev-vdW-DF2": 1.29, "r²SCAN+rVV10": 1.4, "optB88-vdW": 1.21, "RPBE": 1.33}, {"member": "N*, 12 in the cell, or 8.2 a nm²", "note": "Its own record lists doubts. ", "rev-vdW-DF2": 1.05, "r²SCAN+rVV10": 0.94, "optB88-vdW": 1.14, "RPBE": 1.21}], "agreement": {"margin": 0.05, "all methods but RPBE": {"on_each_member's_sign": {"agree": 2, "disagree": 0}, "on_each_pair's_order": {"agree": 1, "disagree": 0}}, "all methods": {"on_each_member's_sign": {"agree": 2, "disagree": 0}, "on_each_pair's_order": {"agree": 1, "disagree": 0}}, "r²SCAN+rVV10 against rev-vdW-DF2": {"on_each_member's_sign": {"agree": 2, "disagree": 0}, "on_each_pair's_order": {"agree": 1, "disagree": 0}, "mean_difference": 0.0, "mean_absolute_difference_as_percent_of_the_mean_size": 9.4, "mean_absolute_difference_in_changes_between_members_as_percent_of_their_mean_size": 91.7}, "optB88-vdW against rev-vdW-DF2": {"on_each_member's_sign": {"agree": 2, "disagree": 0}, "on_each_pair's_order": {"agree": 1, "disagree": 0}, "mean_difference": 0.005, "mean_absolute_difference_as_percent_of_the_mean_size": 7.3, "mean_absolute_difference_in_changes_between_members_as_percent_of_their_mean_size": 70.8}, "RPBE against rev-vdW-DF2": {"on_each_member's_sign": {"agree": 2, "disagree": 0}, "on_each_pair's_order": {"agree": 1, "disagree": 0}, "mean_difference": 0.1, "mean_absolute_difference_as_percent_of_the_mean_size": 8.5, "mean_absolute_difference_in_changes_between_members_as_percent_of_their_mean_size": 50.0}}}]}